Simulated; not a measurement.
{"formula": "Ca4Mg3Zn2", "space_group": "C2/m", "property": "relaxed structure and formation energy", "method": {"name": "r²SCAN", "program": "dft", "known_error": "On alloys and other crystals with few anions or none in our tests, it missed measured formation enthalpies by 0.05 eV per atom and volumes by 1.5% on average. Its competing phases and elements may have used any of our builds. Put on one zero, their energies agreed within 0.13 meV per atom in nine of ten, but about one magnetic run in fifty ended in another state."}, "notes": ["A learned potential took the relaxation's first steps, and DFT finished it. No distortion of lower symmetry was looked for, except any that an order of spins or orbitals brings, so the crystal may be unstable against one.", "The hull is built from a list of measured and predicted phases of these elements, in the same method. Most of those were relaxed by a learned potential and then loosely by DFT, which in a few left the potential's cell as it was.", "The states at the Fermi level are averaged over about 0.1 eV.", "A label such as Ca1 counts that element's sites, in the structure's order.", "The formation energy is relative to fcc Ca, hcp Mg and hcp Zn.", "Our list of phases has no other structure of this formula, so none was compared."], "structure": {"cell": {"a": 16.181, "b": 4.445, "c": 7.496, "beta": 107.56}, "sites": [["Ca", "4i", 0.2306, 0, 0.1911], ["Ca", "4i", 0.4203, 0, 0.6462], ["Mg", "2a", 0, 0, 0], ["Mg", "4i", 0.0932, 0, 0.7037], ["Zn", "4i", 0.3963, 0, 0.0497]], "relaxed_in": "r²SCAN", "before_relaxation": {"source": "a calculated one from the Alexandria database", "space_group": "C2/m", "cell": {"a": 16.263, "b": 4.463, "c": 7.541, "beta": 108.52}, "sites": [["Ca", "4i", 0.2312, 0, 0.1905], ["Ca", "4i", 0.4203, 0, 0.646], ["Mg", "2a", 0, 0, 0], ["Mg", "4i", 0.0922, 0, 0.7001], ["Zn", "4i", 0.3943, 0, 0.049]]}}, "values": {"formation_energy_eV_per_atom": -0.12, "energy_above_hull_meV_per_atom": 58, "cohesive_energy_eV_per_atom": 1.94, "band_gap_eV": 0.0, "states_at_fermi_level_per_eV_per_atom": 0.66, "unenhanced_sommerfeld_coefficient_mJ_per_K2_per_mol_of_atoms": 1.56, "density_g_per_cm3": 2.35, "volume_Å3_per_atom": 28.55, "magnetic_order": "none", "dimensions_of_bonding": 3, "is_polar": false, "nearest_neighbours_Å": {"Mg–Zn": 2.86, "Ca–Zn": 3.15}, "neighbours": {"Ca1": "3 Zn (1 at 3.17 and 2 at 3.19 Å), 4 Mg (2 at 3.51, 1 at 3.57 and 1 at 3.66 Å) and 5 Ca (2 at 3.77, 2 at 3.82 and 1 at 3.84 Å)", "Ca2": "2 Zn at 3.15 and 3.16 Å, 6 Mg (2 at 3.39, 2 at 3.40 and 2 at 3.50 Å) and 4 Ca (2 at 3.77, 1 at 3.84 and 1 at 3.86 Å)", "Mg1": "4 Zn at 2.88 Å, 2 Mg at 3.04 Å and 6 Ca (4 at 3.40 and 2 at 3.57 Å)", "Mg2": "2 Zn at 2.86 Å, 2 Mg at 3.04 and 3.59 Å and 7 Ca at 3.39 to 3.66 Å", "Zn": "4 Mg (2 at 2.86 and 2 at 2.88 Å) and 5 Ca at 3.15 to 3.19 Å"}, "shortest_distances_of_other_pairs_Å": {"Zn–Zn": 3.65}, "lowest_mixture_of_other_formulas": [{"formula": "CaMg2", "space_group": "P6_3/mmc", "share_of_atoms": 0.5, "formation_energy_eV_per_atom": -0.131, "structure_is_from": "the Materials Project"}, {"formula": "CaZn", "space_group": "Pnma", "share_of_atoms": 0.278, "formation_energy_eV_per_atom": -0.252, "structure_is_by_analogy": true}, {"formula": "Ca5Zn3", "space_group": "I4/mcm", "share_of_atoms": 0.222, "formation_energy_eV_per_atom": -0.191, "structure_is_from": "the Materials Project"}], "energy_above_that_mixture_meV_per_atom": 58}, "notes_on_the_results": {"notes": ["No lower state came from starting with parallel or opposed spins."]}, "run_times": {"relaxation_and_ground_state": ["The learned potential PET-MAD, first guess at the structure, which DFT may not use (9 atoms): 10 s on 4 vCPUs (Intel Xeon).", "r²SCAN single point, 3 runs (9 atoms): from 10 s (135 k-points, light settings) to 26 s (36 k-points, spin-polarised) on 4 vCPUs (AMD EPYC), summing to 48 s.", "r²SCAN single point, 8 runs: from 8 s (9 atoms, 135 k-points, spin-polarised, light settings) to 17 s (18 atoms, 64 k-points, spin-polarised, light settings) on 16 vCPUs (AMD EPYC), summing to 96 s.", "r²SCAN relaxation (9 atoms, 160 k-points, 5 steps): 13 s on 16 vCPUs (AMD EPYC).", "r²SCAN single point with band energies (9 atoms, 200 k-points, bands at 278 k-points): 12 s on 16 vCPUs (AMD EPYC).", "Together these used 36 vCPU-minutes."]}}